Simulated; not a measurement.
{"material": "amorphous Sb₃₅Te₆₅", "family": "selector and phase-change alloys", "design": {"base": "Sb", "second": "Te", "second_percent": 65, "third": null, "third_percent": 0, "fourth": null, "fourth_percent": 0}, "nominal_atomic_percent": {"Sb": 35.0, "Te": 65.0}, "method": "One cell of this glass, which learned potentials quenched from the melt and DFT then relaxed. One cell's values scatter about the glass's. The melts were cooled under a load, which was chosen to bring six trial glasses near their measured densities. So fast a quench leaves more disorder than a real glass has, and the composition may really crystallise or unmix. VASP then calculated the cells in r²SCAN+rVV10 at one k-point, without spin. A cell counts as relaxed if no force is over 0.15 eV/Å. A learned potential proposes how the ions follow a strain or a field, and directions in which it slides are pinned. That can leave one cell's modulus a fifth too high. The moduli are Voigt's averages, an upper bound. Neighbours are counted within 0.4 Å of the sum of their covalent radii but not across four-membered rings, and their means are over the atoms. The mean bond length averages each kind of bond's median. The formation energy is from the elements' crystals and molecules, whose runs had their own cutoff and k-meshes, with no correction. The electrons' responses are plain r²SCAN's. The spectrum is of independent electrons on a finer mesh, with the empty bands raised by HSE06's shift. Tauc's line is fitted where α is 100,000 to 400,000 per cm. The index is at 1550 nm, from that spectrum alone. The index leaves out the defects' absorption, below the Tauc gap or under 0.25 eV in r²SCAN. A nearly gapless cell's index can be a fifth from the others'.", "check_against_measurements": {"summary": "Against measurements on chalcogenide films and glasses, this method's mean error, and its root-mean-square error in a change, were: density 3% low and 4% (32 cases, and 1 with no value); Young's modulus 14% low and 20% (32 cases); index 7% high and 11% (18 cases); dielectric constant κ 4% high and 24% (8 cases, and 2 with no value); Tauc gap 22% low and 29% (27 cases). Over amorphous materials of all sorts, they were 1% high and 2% for 50 bond lengths, and 1% high and 13% for 53 coordination numbers. Between like materials the Tauc gap did no better than predicting no change. There were too few cases to judge dielectric constant κ. No formation energy or thermal conductivity was compared.", "properties": {"density": {"bar": "met", "least_change_taken_as_resolved": "10%"}, "Young's modulus": {"bar": "missed, with an error in a change of 20%, against a bar of 13% and 44% for predicting no change", "least_change_taken_as_resolved": "22%"}, "refractive index": {"bar": "missed, with an error in a change of 11%, against a bar of 3.5% and 22% for predicting no change", "least_change_taken_as_resolved": "13%"}, "mean bond length": {"bar": "missed, with an error in a change of 2.7% among films, against a bar of 2% and 22% for predicting no change", "least_change_taken_as_resolved": "4%"}, "mean coordination number": {"bar": "missed, with an error in a change of 13% (15% among films), against a bar of 10% and 69% for predicting no change", "least_change_taken_as_resolved": "17%"}}, "failed": {"Tauc gap, between like materials": "an error in a change of 29%, against a bar of 9% and 24% for predicting no change"}}, "atoms_in_the_cell": {"Sb": 36, "Te": 66}, "density_g_per_cm3": 5.923, "youngs_modulus_gpa": 20.437, "mean_coordination": 2.706, "mean_bond_length_angstrom": 2.913, "formation_energy_ev_per_atom": 0.013, "bulk_modulus_gpa": 19.37, "shear_modulus_gpa": 7.717, "failures": [], "structure_from_the_learned_potential": {"cubic_cell_side_angstrom": 15.138, "positions_angstrom": {"Sb": [[0.157, 5.319, 9.689], [2.019, 6.478, 14.113], [9.429, 13.055, 9.767], [10.969, 4.705, 9.233], [9.371, 13.233, 3.811], [12.696, 5.979, 0.247], [14.708, 8.564, 11.594], [3.385, 15.117, 2.765], [13.171, 12.12, 0.72], [9.645, 4.415, 4.248], [3.502, 10.254, 5.042], [10.507, 7.575, 12.217], [12.307, 8.185, 2.072], [2.803, 12.261, 12.34], [3.393, 6.106, 7.012], [4.065, 1.894, 14.222], [12.742, 12.094, 11.83], [6.618, 14.51, 7.953], [7.498, 10.489, 6.767], [1.005, 1.49, 11.99], [0.368, 9.177, 7.511], [13.651, 4.799, 4.019], [4.582, 9.091, 12.152], [8.013, 2.239, 12.542], [14.831, 1.183, 0.879], [6.859, 3.143, 7.596], [14.099, 11.643, 4.465], [7.227, 0.545, 1.28], [15.089, 10.26, 2.061], [2.113, 4.403, 2.217], [1.39, 1.964, 7.736], [6.393, 6.853, 4.653], [11.543, 0.53, 6.644], [12.799, 12.246, 8.008], [4.345, 9.994, 0.772], [10.944, 0.733, 0.073]], "Te": [[3.925, 7.795, 2.731], [7.644, 5.438, 2.506], [6.72, 12.197, 9.57], [6.76, 11.122, 2.851], [2.389, 3.21, 10.138], [13.253, 2.848, 9.277], [6.078, 1.345, 9.893], [3.898, 13.974, 7.421], [3.865, 1.707, 6.254], [2.379, 11.643, 2.552], [0.872, 4.623, 6.757], [8.265, 1.54, 4.429], [3.38, 10.8, 10.012], [0.639, 2.236, 3.378], [6.513, 0.099, 13.632], [12.791, 9.414, 13.599], [9.564, 8.737, 7.81], [10.87, 0.603, 3.79], [14.41, 13.514, 13.642], [10.419, 0.38, 12.408], [10.094, 12.976, 6.707], [13.149, 7.487, 9.429], [8.398, 5.657, 6.508], [13.479, 2.422, 12.075], [0.161, 6.51, 1.765], [9.346, 13.626, 0.837], [14.081, 14.536, 6.387], [10.7, 4.427, 12.045], [1.474, 7.864, 5.211], [11.559, 6.791, 4.45], [9.288, 2.428, 8.959], [8.481, 9.688, 12.67], [5.685, 4.122, 13.4], [9.036, 2.853, 0.108], [11.279, 11.193, 3.296], [8.24, 9.109, 4.316], [14.842, 11.236, 10.016], [2.156, 7.424, 9.788], [13.63, 14.302, 2.55], [6.338, 8.065, 14.518], [5.197, 8.883, 7.332], [9.491, 12.849, 12.656], [4.777, 2.363, 1.862], [12.091, 3.729, 1.908], [10.773, 10.516, 9.674], [5.391, 11.631, 13.327], [1.563, 3.504, 14.686], [5.459, 5.13, 8.978], [14.727, 5.842, 12.584], [8.417, 5.993, 10.971], [3.543, 14.739, 11.116], [2.042, 9.434, 14.13], [5.3, 13.521, 1.405], [9.812, 8.939, 0.983], [13.068, 9.622, 6.16], [4.74, 6.06, 0.65], [12.624, 14.394, 9.949], [9.677, 6.521, 14.739], [1.436, 11.666, 6.421], [1.957, 14.67, 0.338], [0.814, 14.527, 10.126], [12.239, 3.497, 6.207], [4.329, 4.376, 4.93], [3.74, 5.976, 11.789], [5.309, 12.671, 5.216], [6.976, 8.761, 10.464]]}}, "structure_relaxed_by_dft": {"cubic_cell_side_angstrom": 15.312, "positions_angstrom": {"Sb": [[0.03, 5.436, 9.802], [2.037, 6.582, 14.236], [9.668, 13.169, 9.819], [10.75, 4.666, 9.258], [9.64, 13.456, 3.864], [13.084, 6.087, 0.404], [14.809, 8.686, 11.75], [3.35, 15.158, 2.826], [13.271, 12.352, 0.812], [9.713, 4.397, 4.264], [3.55, 10.373, 5.017], [10.596, 7.603, 12.31], [12.387, 8.327, 2.176], [2.871, 12.318, 12.237], [3.54, 6.111, 7.203], [4.067, 1.857, 14.4], [12.911, 12.12, 12.053], [6.578, 14.885, 8.262], [7.395, 10.919, 6.725], [0.686, 1.389, 12.096], [0.607, 9.359, 7.556], [13.826, 4.906, 4.262], [4.767, 9.191, 12.287], [8.171, 2.224, 12.978], [15.057, 1.176, 0.978], [6.886, 3.428, 7.117], [14.152, 11.683, 4.544], [7.322, 0.505, 1.442], [15.183, 10.398, 2.098], [2.136, 4.391, 2.154], [1.124, 2.047, 7.949], [6.479, 7.003, 4.585], [11.854, 0.363, 6.969], [13.177, 12.327, 8.129], [4.509, 10.109, 0.772], [11.119, 0.616, 0.228]], "Te": [[4.167, 7.887, 2.688], [7.678, 5.387, 2.54], [6.857, 12.306, 9.49], [6.691, 11.432, 2.848], [2.155, 3.195, 10.437], [13.284, 2.984, 9.278], [5.957, 0.986, 10.604], [3.906, 14.147, 7.664], [3.667, 1.697, 6.472], [2.393, 11.692, 2.507], [0.905, 4.874, 6.942], [8.533, 1.62, 4.594], [3.621, 10.777, 9.997], [0.76, 2.201, 3.436], [6.638, 0.06, 14.012], [12.84, 9.618, 13.688], [9.783, 9.378, 7.43], [11.122, 0.631, 3.897], [14.462, 13.694, 13.828], [10.607, 0.28, 12.702], [10.578, 13.078, 6.723], [13.303, 7.614, 9.53], [8.524, 5.701, 6.557], [13.438, 2.587, 12.124], [0.334, 6.64, 1.86], [9.425, 13.765, 0.913], [14.454, 14.796, 6.441], [10.658, 4.445, 12.077], [1.669, 8.061, 5.241], [11.724, 6.871, 4.508], [9.045, 2.409, 8.925], [8.64, 9.825, 12.78], [5.728, 4.098, 13.552], [9.248, 2.783, 0.31], [11.458, 11.289, 3.333], [8.316, 9.197, 4.355], [15.112, 11.424, 10.283], [2.125, 7.563, 9.982], [13.896, 14.451, 2.707], [6.495, 8.124, 14.629], [5.356, 9.037, 7.293], [9.6, 12.936, 12.713], [4.752, 2.241, 1.873], [12.459, 3.807, 1.986], [11.021, 10.612, 9.675], [5.451, 11.829, 13.339], [1.57, 3.505, 14.82], [5.373, 4.792, 9.059], [14.862, 5.95, 12.792], [8.432, 6.209, 11.014], [3.42, 14.966, 11.069], [2.199, 9.536, 14.171], [5.346, 13.6, 1.415], [9.873, 8.859, 1.003], [13.37, 9.625, 6.413], [4.895, 6.067, 0.453], [12.528, 14.578, 9.928], [9.919, 6.505, 14.868], [1.532, 11.846, 6.464], [1.986, 14.808, 0.34], [0.474, 14.919, 9.921], [12.376, 3.442, 6.214], [4.314, 4.306, 5.112], [3.729, 6.193, 11.836], [5.198, 13.04, 5.39], [7.179, 8.975, 10.528]]}}, "run_times": ["melt and quench on a learned NEP in LAMMPS, and an anneal on PET-MAD-S 1.6, 6 runs (97 to 102 atoms): 1,149 to 1,342 s each on 4 vCPUs (AMD EPYC).", "r²SCAN+rVV10 relaxation in VASP, 6 runs (97 to 102 atoms): 939 to 1,903 s each on 16 vCPUs (AMD EPYC, Intel Xeon).", "a step, with no result, 4 runs: 70 to 132 s each on 16 vCPUs (AMD EPYC, Intel Xeon).", "r²SCAN+rVV10 elastic constants in VASP, 6 runs (97 to 102 atoms): 993 to 1,885 s each on 16 vCPUs (AMD EPYC, Intel Xeon).", "HSE06 levels in VASP, 4 runs (97 to 102 atoms): 180 to 249 s each on 16 vCPUs (AMD EPYC, Intel Xeon).", "r²SCAN optical spectrum in VASP, 4 runs (97 to 102 atoms): 774 to 1,407 s each on 16 vCPUs (AMD EPYC)."]}